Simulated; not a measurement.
{"formula": "Cs2TiF6", "space_group": "P-3m1", "property": "phonon spectrum", "method": {"name": "harmonic phonons by finite displacements in r²SCAN", "program": "The DFT code for the forces and phonopy 4.13 for the interpolation, with our own scripts for the force constants and sums", "known_error": "In our tests of r²SCAN on insulators without moments, the highest optical frequency at Γ, without any longitudinal shift, was typically 1.3% from the measured one (91 crystals) and the entropy at 298 K 1.2% (62), with nine in ten within about 6 and 4%, but one soft polar mode was 30% too low."}, "notes": ["The force constants are from frozen waves at 6 distinct wavevectors, on a superlattice that is at least 12 Å across.", "The LO–TO splitting is from Born charges and ε∞ found by perturbation theory with r²SCAN.", "The optical frequencies at Γ are without the shift of the longitudinal modes.", "The sums over the modes are given whether or not the crystal survives to each temperature, and leave out anharmonicity and thermal expansion.", "An instability between the calculated wavevectors could be missed, as could a weak one to a uniform strain.", "The Debye temperature is that of a Debye spectrum with the same mean frequency, and can lie far from the usual one, which rests on the sound waves.", "The dispersion's lines are in the reciprocal axes of the conventional cell, and run from Γ up to the wave that doubles the primitive cell. A point with * is interpolated, which is least sure for the lowest branches, and can make a real mode imaginary. At ζ = 0 the longitudinal modes have their shift for that direction.", "The remaining notes are on the crystal's structure and ground state.", "The gap of a halide in r²SCAN is typically 25 to 35% too narrow, by our tests."], "caution": "The crystal's structure or ground state is in some doubt; see the notes after the results.", "structure": {"cell": {"a": 6.206, "c": 4.979}, "sites": [["Cs", "2d", "1/3", "2/3", 0.3003], ["Ti", "1a", 0, 0, 0], ["F", "6i", 0.1447, 0.8553, 0.7885]], "relaxed_in": "r²SCAN", "starting_structure": "a measured one from the Crystallography Open Database"}, "values": {"has_imaginary_modes": false, "highest_frequency_cm-1": 647, "optical_frequencies_at_gamma_cm-1": [57, 69, 69, 73, 86, 86, 96, 96, 99, 159, 159, 187, 253, 278, 278, 278, 289, 289, 454, 454, 538, 558, 558, 589], "highest_longitudinal_frequency_at_gamma_cm-1": 647, "frequencies_at_zone_boundary_cm-1": {"L": [45, 47, 52, 58, 69, 76, 85, 88, 90, 92, 98, 112, 143, 147, 190, 260, 272, 279, 291, 292, 306, 459, 476, 546, 564, 568, 588], "M": [45, 47, 48, 53, 53, 71, 83, 89, 90, 97, 106, 107, 158, 163, 193, 249, 276, 278, 289, 290, 300, 453, 469, 522, 559, 589, 637], "A": [47, 47, 57, 57, 59, 72, 86, 86, 89, 95, 95, 104, 145, 145, 185, 268, 275, 282, 282, 290, 290, 460, 460, 545, 545, 589, 617]}, "dispersion_cm-1": {"(ζ, 0, 0)": {"ζ = 0": [0, 0, 0, 57, 69, 69, 73, 86, 86, 96, 99, 134, 159, 161, 187, 253, 278, 279, 279, 289, 301, 454, 454, 538, 558, 589, 647], "ζ = 1/4*": [26, 27, 52, 55, 63, 65, 73, 84, 88, 96, 104, 125, 159, 162, 190, 251, 277, 278, 284, 290, 301, 453, 460, 531, 558, 589, 642], "ζ = 1/2": [45, 47, 48, 53, 53, 71, 83, 89, 90, 97, 106, 107, 158, 163, 193, 249, 276, 278, 289, 290, 300, 453, 469, 522, 559, 589, 637]}, "(ζ, ζ, 0)": {"ζ = 0": [0, 0, 0, 57, 69, 69, 73, 86, 86, 96, 99, 134, 159, 161, 187, 253, 278, 279, 279, 289, 301, 454, 454, 538, 558, 589, 647], "ζ = 1/3*": [44, 45, 45, 62, 65, 65, 87, 87, 90, 99, 99, 107, 161, 161, 194, 249, 278, 280, 280, 298, 298, 459, 459, 520, 589, 601, 601], "ζ = 1/2": [45, 47, 48, 53, 53, 71, 83, 89, 90, 97, 106, 107, 158, 163, 193, 249, 276, 278, 289, 290, 300, 453, 469, 522, 559, 589, 637]}, "(0, 0, ζ)": {"ζ = 0": [0, 0, 0, 57, 69, 69, 86, 86, 96, 96, 99, 107, 159, 159, 187, 266, 278, 279, 279, 289, 289, 454, 454, 558, 558, 589, 624], "ζ = 1/4": [28, 28, 43, 59, 65, 65, 85, 85, 96, 96, 101, 102, 153, 153, 186, 266, 278, 280, 280, 289, 289, 457, 457, 552, 552, 589, 621], "ζ = 1/2": [47, 47, 57, 57, 59, 72, 86, 86, 89, 95, 95, 104, 145, 145, 185, 268, 275, 282, 282, 290, 290, 460, 460, 545, 545, 589, 617]}}, "density_of_states": {"bin_width_cm-1": 40, "percent_of_modes": [3, 21, 21, 7, 5, 0, 10, 12, 0, 0, 0, 7, 0, 6, 7, 2, 0]}, "mean_frequency_cm-1": 233, "mean_frequency_by_element_cm-1": {"Cs": 63, "Ti": 358, "F": 269}, "debye_temperature_of_the_mean_frequency_K": 447, "widest_gap_cm-1": 147, "branch_groups": [{"branches": 12, "range_cm-1": [0, 134], "kinetic_energy_percent": {"Cs": 50, "F": 43}}, {"branches": 2, "range_cm-1": [143, 163], "kinetic_energy_percent": {"F": 99}}, {"branches": 1, "range_cm-1": [185, 194], "kinetic_energy_percent": {"F": 100}}, {"branches": 6, "range_cm-1": [249, 306], "kinetic_energy_percent": {"F": 89, "Ti": 11}}, {"branches": 2, "range_cm-1": [453, 476], "kinetic_energy_percent": {"F": 99}}, {"branches": 4, "range_cm-1": [520, 647], "kinetic_energy_percent": {"F": 64, "Ti": 35}}], "zero_point_energy_meV_per_atom": 43.4, "vibrational_free_energy_meV_per_atom": {"50 K": 42, "100 K": 38, "200 K": 18, "298 K": -11, "600 K": -141, "1000 K": -370}, "vibrational_entropy_J_per_K_mol_atoms": {"50 K": 5.5, "100 K": 13.0, "200 K": 24.4, "298 K": 32.6, "600 K": 48.6, "1000 K": 61.0}, "isochoric_heat_capacity_J_per_K_mol_atoms": {"50 K": 8.3, "100 K": 13.6, "200 K": 19.1, "298 K": 21.6, "600 K": 24.0, "1000 K": 24.6}, "isochoric_specific_heat_at_298_K_J_per_g_K": 0.455, "mean_on_site_force_constant_N_per_m": {"Cs": 36, "Ti": 492, "F": 114}, "rms_displacement_along_one_axis_at_298_K_Å": {"Cs": 0.142, "Ti": 0.119, "F": 0.159}, "rms_displacement_along_one_axis_at_0_K_Å": {"Cs": 0.048, "Ti": 0.046, "F": 0.074}, "rms_displacement_by_axis_at_298_K_Å": {"Cs": {"c": 0.156, "perpendicular to c": 0.135}, "Ti": {"c": 0.132, "perpendicular to c": 0.113}, "F": {"c": 0.17, "perpendicular to c": 0.154}}}, "ground_state": {"method": "r²SCAN", "program": "dft", "energy_above_hull_meV_per_atom": 0, "magnetic_order": "none"}, "notes_on_the_results": {"notes": ["The zone's boundary is listed only where a wave doubles the cell. The softest mode there has 75% of its kinetic energy on Cs and 17% on F, and moves the atoms mostly perpendicular to c. Cs moves furthest.", "The remaining notes are on the crystal's structure and ground state.", "Learned potentials relaxed some other structures of this formula and put them higher, and DFT didn't calculate them, so one may still be lower."]}, "run_times": {"this_property": ["r²SCAN single point, 9 runs (9 atoms, 128 k-points): 8 to 24 s each on 4 vCPUs (AMD EPYC), summing to 2.6 min.", "r²SCAN single point, 34 runs: from 7 s (18 atoms, 4×4×4 k-mesh) to 27 s (36 atoms, 32 k-points) on 16 vCPUs (AMD EPYC), summing to 9.1 min.", "r²SCAN DFPT permittivity and Born charges with their ground state (9 atoms, 80 k-points, further k-points of its own for the field's response): 9 s on 16 vCPUs (AMD EPYC).", "phonopy, phonon spectrum and thermal properties from given force constants (9 atoms): 4 s on 4 vCPUs (AMD EPYC).", "phonopy, phonon density of states from given force constants (9 atoms): 3 s on 4 vCPUs (AMD EPYC).", "phonopy, phonon dispersion from given force constants (9 atoms): 2 s on 4 vCPUs (AMD EPYC).", "Together these used 2.6 vCPU-hours."]}}